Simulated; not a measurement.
{"formula": "HfCuSi2", "space_group": "P4/nmm", "property": "orbital make-up of the electronic states", "method": {"name": "r²SCAN, with Löwdin's projections of the states", "program": "our DFT code", "known_error": "In our tests on 61 crystals, our DFT code and VASP agreed within 0.05 eV on a centre and 1 point on a share nine times in ten, but another choice of orbitals often changes a share by 10 to 60% of itself, and typically moves a centre by 0.1 eV, or by 0.3 for an early metal's d and 0.7 for a metal's p."}, "notes": ["Our DFT code projects the states on free atoms' orbitals, made orthogonal by Löwdin's method, and our own script averages over energy, so counts and shares are approximate.", "A shell's centre is the mean energy of the middle 80% of its filled states, over all its element's atoms, and its marks are the means around their 10% and 90% points. Its count includes its share of the bonds, so a formally empty shell has one too.", "Energies are from the Fermi level, and states are counted down to −12 eV, or −17 for Hf 5d and Si 3p. A shell may have gaps between its marks, so its centre is a mean and needn't be a level. Weight in a distant band can pull a mark far out, and the centre too.", "Densities of states are of both spins, and are converged to about 5%, except beside narrow peaks and in dips. Those at the Fermi level are averaged over about 0.1 eV, so beside a steep edge they take in its tail.", "The rest of the states lies in shells that aren't named, such as most elements' outer s, or in no orbital, as between the atoms. Most metals' empty p shells aren't projected on, so their neighbours' counts and shares take in part of that weight.", "These states are calculated without spin–orbit coupling, which would split Hf 5d."], "values": {"filled_shells": {"Hf 5d": {"electrons_per_atom": 3.4, "centre_eV": -2.6, "lower_mark_eV": -7.4, "upper_mark_eV": -0.4}, "Cu 3d": {"electrons_per_atom": 9.7, "centre_eV": -3.7, "lower_mark_eV": -5.0, "upper_mark_eV": -2.2}, "Si 3p": {"electrons_per_atom": 2.9, "centre_eV": -3.4, "lower_mark_eV": -7.5, "upper_mark_eV": -0.9}}, "states_at_the_fermi_level_per_eV_per_atom": 0.34, "mean_states_per_eV_per_atom_in_ranges_from_the_fermi_level": {"−1.5 to 0 eV": 0.52, "−0.3 to 0 eV": 0.44, "0 to 0.3 eV": 0.26, "0 to 1.5 eV": 0.19}, "shares_at_the_fermi_level_percent": {"Hf 5d": 47, "Si 3p": 35, "Cu 3d": 9, "the rest": 8}, "states_at_the_fermi_level_per_eV_per_atom_of_its_element": {"Hf 5d": 0.65, "Cu 3d": 0.13, "Si 3p": 0.24}}, "structure": {"origin_choice": 2, "cell": {"a": 3.661, "c": 8.992}, "sites": [["Hf", "2c", 0.25, 0.25, 0.2662], ["Cu", "2a", 0.75, 0.25, 0], ["Si", "2b", 0.75, 0.25, 0.5], ["Si", "2c", 0.25, 0.25, 0.8299]], "relaxed_in": "r²SCAN", "starting_structure": "a calculated one from the Materials Project"}, "ground_state": {"method": "r²SCAN", "program": "our DFT code", "energy_above_hull_meV_per_atom": 8, "magnetic_order": "none"}, "notes_on_the_results": {"notes": ["Within 1.5 eV of the Fermi level the density of states, per eV and atom and averaged over about 0.1 eV, is highest (0.70) at the lower end of that range. Within 1.5 eV of the Fermi level it is lowest (0.13) at +0.65 eV."]}, "run_times": {"this_property": ["Our DFT code, r²SCAN single point with density of states (8 atoms, 400 k-points, 2,592-point k-mesh for the density of states): 7 s on 16 vCPUs (AMD EPYC)."]}}